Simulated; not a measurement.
{"formula": "K2SnP2", "space_group": "Ibam", "property": "refractive index and optical absorption", "method": {"name": "r²SCAN+rVV10 by independent particles, moved to HSE06's gap, without excitons, local fields, phonons or spin–orbit coupling", "program": "dft", "known_error": "In our tests on 54 crystals with direct gaps over 1.2 eV, it missed the refractive index measured below the gap by 3% on average, while Abbe numbers were about a quarter too high, and absorption near the edge was often only half the measured."}, "notes": ["The onsets share the error of HSE06's gap. In our tests on 150 semiconductors to which it gave 1 to 4 eV, HSE06 missed the measured gap by 0.3 eV on average, and was up to about 1 eV too narrow in ionic ones.", "Coordinates of k are in the reciprocal axes of the conventional cell.", "The remaining notes are on the crystal's structure and ground state.", "The gap in r²SCAN+rVV10 is typically 20 to 30% too narrow, by our tests."], "structure": {"cell": {"a": 7.075, "b": 13.072, "c": 6.672}, "sites": [["K", "8j", 0.1538, 0.3537, 0], ["Sn", "4a", 0, 0, 0.25], ["P", "8j", 0.1885, 0.1044, 0]], "relaxed_in": "r²SCAN+rVV10", "starting_structure": "a calculated one, made by putting other elements into a structure from the Materials Project or the Crystallography Open Database and relaxing it with the learned potential PET-OMat"}, "values": {"refractive_index_at_long_wavelengths": 2.41, "electronic_permittivity": 5.8, "refractive_index_at_589_nm": 2.66, "refractive_index_at_589_nm_by_polarisation": {"along a": 2.52, "along b": 2.55, "along c": 2.89}, "birefringence_at_long_wavelengths": 0.301, "birefringence_at_589_nm": 0.369, "abbe_number": null, "onset_of_direct_absorption_at_1_per_μm_eV": 2.49, "onset_above_band_gap_eV": 0.33, "onset_of_direct_absorption_at_10_per_μm_eV": 2.82, "direct_absorption_at_589_nm_per_μm": 0, "efficiency_of_an_ideal_solar_cell_0.5_μm_thick_by_direct_absorption_percent": 11.3}, "ground_state": {"method": "r²SCAN+rVV10", "program": "dft", "energy_above_hull_meV_per_atom": 37, "magnetic_order": "none"}, "notes_on_the_results": {"notes": ["Every transition is moved up by 0.59 eV, which makes the least direct gap 2.30 eV, as in HSE06. The band gap in HSE06 is 2.16 eV, and without phonons nothing is absorbed between the two.", "The transition across r²SCAN+rVV10's least direct gap, at the zone-boundary point k = (0, 1, 0), is weak: its Kane energy 2|p|²/m is 0.05 eV, as a mean over polarisations (0.00 along a, 0.00 along b and 0.16 along c). The first transition at that point whose mean Kane energy is 1 eV or more lies 1.61 eV higher.", "Some polarisation reaches 1 per μm at 2.46 eV, and at 2.60 eV all of them do, a spread of 0.14 eV. By axis, it is first reached at 2.60 eV along a, 2.46 eV along b and 2.50 eV along c.", "Up to 9 eV, the mean ε₂, smoothed by 0.1 eV, has peaks of 11 at 4.2 eV and 9.8 at 5.6 eV.", "The mean index rises by 0.3171 from 656 to 486 nm, for an Abbe number of 5.2, which doesn't count, since the crystal absorbs at or near those wavelengths.", "Sunlight (AM1.5G) offers 11.4 mA/cm² above the band gap of 2.16 eV, of which a film 500 nm thick on a mirror, with no reflection at its front, absorbs 6.6 by direct transitions. With only the radiative loss of a perfect absorber with that gap, a film's efficiency would be 11.3%."]}, "run_times": {"this_property": ["HSE06 single point with band energies (10 atoms, 32 k-points, bands at 4 k-points): 13 s on 16 vCPUs (Intel Xeon).", "r²SCAN+rVV10 single point with independent-particle optics (10 atoms, 72 k-points, 36-point k-mesh for the optics, 97 bands, k·p interpolation between the k-points): 62 s on 4 vCPUs (Intel Xeon).", "r²SCAN+rVV10 single point with independent-particle optics (10 atoms, 72 k-points, 1 k-point for the optics, 20 empty bands): 14 s on 4 vCPUs (AMD EPYC).", "Together these used 8.5 vCPU-minutes."]}}